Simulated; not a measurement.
{"formula": "LaZnAsO", "space_group": "R-3m", "property": "orbital make-up of the electronic states", "method": {"name": "r²SCAN, with Löwdin's projections of the states", "program": "our DFT code", "known_error": "In our tests on 61 crystals, our DFT code and VASP agreed within 0.05 eV on a centre and 1 point on a share nine times in ten, but another choice of orbitals often changes a share by 10 to 60% of itself, and typically moves a centre by 0.1 eV, or by 0.3 for an early metal's d and 0.7 for a metal's p."}, "notes": ["Our DFT code projects the states on free atoms' orbitals, made orthogonal by Löwdin's method, and our own script averages over energy, so counts and shares are approximate.", "A shell's centre is the mean energy of the middle 80% of its filled states, over all its element's atoms, and its marks are the means around their 10% and 90% points. Its count includes its share of the bonds, so a formally empty shell has one too.", "What a shell has below the lowest energy that is counted, as in the 2s bands of N, O and F, is left out, so its count can be short.", "In our tests against measurement (in arXiv:1505.05245 and arXiv:2007.11150), r²SCAN put the d states of Zn and Cd 1.6 to 3.2 eV too high.", "Energies are from the valence-band top, and states are counted down to −12 eV, or −17 for Zn 3d and As 4s. A shell may have gaps between its marks, so its centre is a mean and needn't be a level. Weight in a distant band can pull a mark far out, and the centre too.", "The shares of the highest filled and the lowest empty state are means over any states that are degenerate with them. Those within 0.3 eV can differ, since a flatter band nearby can outweigh that state.", "The rest of the states lies in shells that aren't named, such as most elements' outer s, or in no orbital, as between the atoms. At the lowest empty state it is so large that the named shells are a poor description. Most metals' empty p shells aren't projected on, so their neighbours' counts and shares take in part of that weight.", "The d shell of La is wide enough to take in part of the neighbours' states, so its weight in the filled states can be too high.", "The f shell of La is empty in the free atom, so its count is mixed in from other states, and its weight in the filled states depends much on the projection.", "r²SCAN puts the empty f levels of La too low, so their share of the lowest empty states can be too high.", "The remaining notes are on the crystal's structure and ground state.", "The gap in r²SCAN is typically 20 to 30% too narrow, by our tests."], "caution": "The crystal's structure or ground state is in some doubt; see the notes after the results.", "structure": {"cell": {"a": 4.102, "c": 32.097}, "sites": [["La", "6c", 0, 0, 0.1196], ["Zn", "6c", 0, 0, 0.3044], ["As", "6c", 0, 0, 0.3857], ["O", "6c", 0, 0, 0.1941]], "relaxed_in": "r²SCAN", "starting_structure": "a calculated one from the Alexandria database"}, "values": {"filled_shells": {"La 5d": {"electrons_per_atom": 1.4, "centre_eV": -4.07, "lower_mark_eV": -7.0, "upper_mark_eV": -1.7}, "La 4f": {"electrons_per_atom": 0.2, "centre_eV": -3.03, "lower_mark_eV": -4.5, "upper_mark_eV": -0.9}, "Zn 3d": {"electrons_per_atom": 10.0, "centre_eV": -7.25, "lower_mark_eV": -7.5, "upper_mark_eV": -6.9}, "As 4s": {"electrons_per_atom": 1.7, "centre_eV": -10.89, "lower_mark_eV": -11.7, "upper_mark_eV": -6.6}, "As 4p": {"electrons_per_atom": 4.5, "centre_eV": -2.6, "lower_mark_eV": -5.6, "upper_mark_eV": -1.0}, "O 2p": {"electrons_per_atom": 4.7, "centre_eV": -4.0, "lower_mark_eV": -4.7, "upper_mark_eV": -3.1}}, "shares_within_0.3_eV_of_the_valence_band_top_percent": {"As 4p": 79, "La 5d": 6, "La 4f": 5, "Zn 3d": 4, "O 2p": 2, "the rest": 3}, "shares_within_0.3_eV_of_the_conduction_band_bottom_percent": {"La 5d": 56, "La 4f": 18, "O 2p": 6, "As 4p": 3, "As 4s": 2, "the rest": 16}, "shares_of_the_highest_filled_state_percent": {"As 4p": 81, "La 4f": 6, "Zn 3d": 4, "La 5d": 4, "O 2p": 3, "the rest": 2}, "shares_of_the_lowest_empty_state_percent": {"As 4s": 13, "La 5d": 9, "As 4p": 8, "La 4f": 6, "Zn 3d": 1, "O 2p": 1, "the rest": 62}}, "ground_state": {"method": "r²SCAN", "program": "our DFT code", "energy_above_hull_meV_per_atom": 27, "magnetic_order": "none"}, "notes_on_the_results": {"notes": ["The remaining notes are on the crystal's structure and ground state.", "The crystal lies 27 meV per atom above another structure of this formula, one from the Materials Project in space group P4/nmm."]}, "run_times": {"this_property": ["Our DFT code, r²SCAN single point with density of states (8 atoms, 7×7×7 k-mesh, 16×16×16 k-mesh for the density of states): 18 s on 16 vCPUs (AMD EPYC)."]}}